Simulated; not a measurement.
{"formula": "Fe2ZnAl", "space_group": "Cmmm", "property": "altermagnetism and spin splitting", "method": {"name": "r²SCAN", "program": "dft", "known_error": "Its classing of a given order agreed with a second analysis for all 137 antiferromagnets in our tests, so it is as sure as the calculated order and structure."}, "notes": ["The remaining notes are on the crystal's structure and ground state.", "r²SCAN puts the magnetic metals Cr, Fe and Co too low in energy beside many of their compounds, so one that has been made can seem unstable, most of all where that element is among its competing phases.", "r²SCAN can give a metal moments that are too large, or that the real one lacks, and can choose the wrong order."], "values": {"is_altermagnet": false, "largest_spin_moment_within_a_sphere_μB": 2.6}, "structure": {"cell": {"a": 3.565, "b": 3.738, "c": 7.606}, "sites": [["Fe", "4k", 0, 0, 0.2532], ["Zn", "2b", 0.5, 0, 0], ["Al", "2c", 0.5, 0, 0.5]], "relaxed_in": "r²SCAN", "starting_structure": "a calculated one from the Alexandria database"}, "ground_state": {"method": "r²SCAN", "program": "dft", "energy_above_hull_meV_per_atom": 49, "magnetic_order": "antiferromagnetic"}, "notes_on_the_results": {"notes": ["In the calculated order, spins are parallel out to 3.74 Å, and opposed in all of the Fe–Fe pairs at 3.75 Å and in none at 3.85 Å. The real crystal's pattern can be another.", "It isn't an altermagnet, since a translation takes one spin's atoms to the other's, which makes the two spins' bands the same at every k-point. None of the orders that were searched is one."]}}